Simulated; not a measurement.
{"formula": "Cs2Ce2TeS3", "space_group": "P3m1", "property": "refractive index and optical absorption", "method": {"name": "r²SCAN+rVV10 by independent particles, moved to HSE06's gap, without excitons, local fields, phonons or spin–orbit coupling", "program": "dft", "known_error": "In our test on PbTe, whose gap spin–orbit coupling nearly closes, this method falsely made it a solar cell of 28% efficiency."}, "notes": ["Spin–orbit coupling, which is left out, splits a partly filled f shell, and may change the gap and this spectrum markedly.", "The onsets share the error of HSE06's gap. We have no test on such magnets, and in our tests on 44 magnetic insulators of 3d metals HSE06 missed the measured gap by 0.7 eV on average.", "The remaining notes are on the crystal's structure and ground state.", "r²SCAN leaves the 4f electron of trivalent Ce at the Fermi level, which can make an insulator a metal. A partly filled 4f shell has several states in r²SCAN, and a calculation can end in one that is up to 0.1 eV per atom above the lowest.", "Beside the open 4f shell of trivalent Ce, Eu or Yb, the gap in r²SCAN+rVV10 usually opens at the 4f levels, and was 4 to 8 times too narrow in our tests on five oxides.", "With spin–orbit coupling a gap in r²SCAN+rVV10 is usually too narrow, so it needn't be nearer the real one than the gap without.", "r²SCAN+rVV10 can choose the wrong magnetic order, or give one to a crystal that really has none."], "caution": "Some of these results are doubtful; see the notes after them.", "values": {"refractive_index_at_long_wavelengths": 2.11, "electronic_permittivity": 4.44, "refractive_index_at_589_nm": 2.19, "refractive_index_at_589_nm_by_polarisation": {"across c": 2.22, "along c": 2.13}, "birefringence_at_long_wavelengths": 0.07, "birefringence_at_589_nm": 0.094, "abbe_number": null, "onset_of_direct_absorption_at_1_per_μm_eV": 2.67, "onset_above_band_gap_eV": 0.65, "onset_of_direct_absorption_at_10_per_μm_eV": 4.21, "direct_absorption_at_589_nm_per_μm": 0, "efficiency_of_an_ideal_solar_cell_0.5_μm_thick_by_direct_absorption_percent": 5.5}, "structure": {"cell": {"a": 4.345, "c": 16.504}, "sites": [["Cs", "1a", 0, 0, 0], ["Cs", "1b", "1/3", "2/3", 0.4781], ["Ce", "1c", "2/3", "1/3", 0.2387], ["Ce", "1c", "2/3", "1/3", 0.7617], ["Te", "1a", 0, 0, 0.6447], ["S", "1a", 0, 0, 0.327], ["S", "1b", "1/3", "2/3", 0.1494], ["S", "1b", "1/3", "2/3", 0.8484]], "relaxed_in": "r²SCAN+rVV10", "starting_structure": "a calculated one from the Open Quantum Materials Database"}, "ground_state": {"method": "r²SCAN+rVV10", "program": "dft", "energy_above_hull_meV_per_atom": 20, "magnetic_order": "ferromagnetic", "kind_of_order_is_decided_in_this_method": false}, "notes_on_the_results": {"notes": ["Spin–orbit coupling takes much of r²SCAN+rVV10's gap, so this spectrum, which lacks it, may be far from the real one.", "Every transition is moved up by 1.88 eV, which makes the least direct gap 2.59 eV, as in HSE06. The band gap in HSE06 is 2.02 eV, and without a phonon or the flip of a spin nothing is absorbed between the two.", "The transition across r²SCAN+rVV10's least direct gap, at M, is weak: its Kane energy 2|p|²/m is 0.02 eV, as a mean over polarisations (0.03 across c and 0.01 along c). The first transition at that point whose mean Kane energy is 1 eV or more lies 2.01 eV higher.", "Some polarisation reaches 1 per μm at 2.65 eV, and at 3.25 eV all of them do, a spread of 0.60 eV. By axis, it is first reached at 2.65 eV across c and 3.25 eV along c. In between, the strongest absorption falls back to 0.97 per μm, at 3.02 eV.", "Up to 10 eV, the mean ε₂, smoothed by 0.1 eV, has peaks of 0.39 at 2.8 eV and 7.7 at 8.5 eV.", "The mean index rises by 0.0930 from 656 to 486 nm, for an Abbe number of 12.8, which doesn't count, since the crystal absorbs at or near those wavelengths.", "Sunlight (AM1.5G) offers 14.1 mA/cm² above the band gap of 2.02 eV, of which a film 500 nm thick on a mirror, with no reflection at its front, absorbs 3.6 by direct transitions. With only the radiative loss of a perfect absorber with that gap, a film's efficiency would be 5.5%. That is as uncertain as the absorption near the edge.", "The shift exceeds the gap that it corrects, so the strength of the absorption near the edge is uncertain. Where that absorption is strong, the index is uncertain too, even at long wavelengths. In a magnet one shift for all transitions is crude, and those within an ion's own shell, which colour many such crystals, are missing. If p, d or f levels of Te form a band edge, spin–orbit coupling mixes them, which can brighten a weak or forbidden transition, though not one that parity forbids, and can shrink the spread between polarisations. r²SCAN+rVV10 misplaces the f levels of Ce, so the transitions from or to them are unreliable.", "The remaining notes are on the crystal's structure and ground state.", "The magnetic order is undecided, since the lowest states are too close to rank with confidence.", "The gap depends on the order: in r²SCAN+rVV10 and on the same k-points, another state, with opposed spins and no net moment, has a gap that is 0.08 eV wider."]}, "run_times": {"this_property": ["HSE06 single point with band energies (8 atoms, 36 k-points, bands at 3 k-points, spin-polarised): 2.9 min on 16 vCPUs (Intel Xeon).", "r²SCAN+rVV10 single point with independent-particle optics, 2 runs (8 atoms, 288 k-points, spin-polarised): 92 s (1 k-point for the optics, 38 empty bands) and 5.8 min (71 empty bands, k·p interpolation between the k-points) on 16 vCPUs (Intel Xeon).", "Together these used 2.7 vCPU-hours."]}}